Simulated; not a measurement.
{"property": "adsorption energy", "adsorbate": "HfBr4", "adsorbate_name": "hafnium tetrabromide", "adsorbate_formula": "Br4Hf", "surface": "bare α-MoO₃(010)", "series": ["Adsorption of compounds of Hf on bare α-MoO₃(010), changing the ligands", "Adsorption of HfBr4 on bare oxides, changing the oxide"], "definition": "The energy of the slab with one adsorbate, less those of the relaxed clean slab and the free adsorbate, so that a negative one means binding. It has no zero-point, thermal or spin–orbit term.", "method": "Plane-wave PAW DFT, with a dipole correction and Gaussian smearing of 0.01 eV, extrapolated to none. r²SCAN+rVV10 relaxed the slabs at a cutoff of 570 eV with a shifted 2×2 mesh. rev-vdW-DF2, RPBE-D3, HSE06-D3 and ωB97M-V are self-consistent single points on those structures, at 510 eV (570 for ωB97M-V). D3 is the dftd3 library's, with zero damping for RPBE and Becke–Johnson damping for HSE06. The free adsorbate is in a box, at Γ. The DFT code's cutoffs are the middle of a smooth edge, and its single points have its search for lower electronic states. The slab's runs have no spin, and that with the adsorbate was tested for a magnetic state.", "slab": "The slab was cut from the bulk crystal, with one double layer of octahedra, of which the lower Mo and two in three of their O are held. Its cell has 54 O and 18 Mo, and one adsorbate on one side, which is 0.77 per nm².", "search": "The learned potential PET-MAD with D3 and another learned potential proposed poses from 208 starts and 48 further moves. DFT took a few steps in 10 trials, and went on to relax 4. The search was for the whole molecule, and didn't look for its reactions, whose products may lie much lower. Starts were put in contact, so a barrier may lie between the gas and a structure here.", "known_errors": "Against 25 measured energies of small molecules on bare MgO, TiO₂ and ZnO, r²SCAN+rVV10 passed our check. It missed them by 0.12 eV on average (20% of their mean), always binding too strongly, and changes between like cases by 0.08 eV (23%). The other methods' errors in the energies were 9% in rev-vdW-DF2, 17% in RPBE-D3, 24% in HSE06-D3 and 19% in ωB97M-V. None of those adsorbates had Br or Hf, so this case counts as unchecked. In 76 adsorptions of molecules on silicon and, less often, its oxide and nitride, mostly weak ones, the mean differences from our values corrected to CCSD(T) were 8% (0.05 eV) for r²SCAN+rVV10, 10% for rev-vdW-DF2, 12% for ωB97M-V, 15% for RPBE-D3 and 17% for HSE06-D3. In 70 random cases, two searches that were at least as thorough as this one differed by over 0.05 eV in five (by up to 1.2 eV, or about 50%), and in a sixth only one of them found a minimum with the molecule whole. So a lower structure is missed in a few per cent or more. In 25 cases, 1.3 to 2 times the area moved the energy by 0.02 eV on average (1%), and 0.19 at most. In 27 cases on nine crystalline faces, a slab half as thick again moved it by 0.01 eV on average (1%) and 0.08 at most, but on rutile TiO₂(110) the thickness moved it by up to 0.3 eV (12%).", "notes": ["The face's indices are those of the setting Pbnm. The slab is one sheet, which is too thin for a step that removes Mo."], "adsorption_energy_eV": {"r²SCAN+rVV10": -0.61, "rev-vdW-DF2": -0.41, "RPBE-D3": -0.4, "HSE06-D3": -0.72, "ωB97M-V": -0.58}, "agreement": "The 5 functionals agree on the sign. They span 0.32 eV, or 52% of r²SCAN+rVV10's value.", "log10_of_the_desorption_rate_per_s": {"about": "Only an estimate, which takes the binding energy for the barrier. Its prefactor of 1e16 per second is assumed, and could be off by two or three powers of ten. Each 0.1 eV of error in the energy is about another, and r²SCAN+rVV10 mostly binds too strongly, so the true rate is probably higher, and may lie outside the range. A reaction may come first.", "150 °C": {"r²SCAN+rVV10": 9, "range_over_the_functionals": [7, 11]}, "300 °C": {"r²SCAN+rVV10": 11, "range_over_the_functionals": [10, 12]}}, "in_r²SCAN+rVV10": {"geometry": {"about": "A bond here is a distance within 0.4 Å of the sum of two covalent radii, or 0.3 Å with H.", "binding": "Its Hf is bonded to 1 O of the surface.", "bonds_to_the_surface": {"adsorbate Hf (which had bonds to 4 Br) to surface O (which had bonds to 1 Mo)": {"ang": [2.35], "bond_index_ICOBI": [0.26]}}, "height_of_its_lowest_Br_over_the_outermost_O_ang": 1.69, "its_most_changed_bonds_free_and_adsorbed_ang": {"Br–Hf": [[2.446, 2.48], [2.446, 2.478], [2.446, 2.477], [2.446, 2.455]]}, "largest_move_in_the_slab_but_for_H_ang": {"O": 0.16}, "shortest_distance_to_its_periodic_images_ang": 6.91}, "parts_of_the_energy_eV": {"straining_the_slab": 0.12, "straining_the_adsorbate": 0.26, "joining_the_two_in_those_shapes": -0.99}, "rVV10's_term_within_the_whole_eV": -0.46, "bader_charges_e": {"net_on_the_adsorbate's_atoms": 0.12, "at_its_closest_bonds_before_and_after": {"adsorbate Hf (which had bonds to 4 Br)": [2.22, 2.29], "surface O (which had bonds to 1 Mo)": [-0.71, -0.89]}}, "dipole_of_the_free_adsorbate_debye": 0.0, "shift_of_the_vacuum_level_on_adsorption_eV": 0.45, "vibrations": {"about": "Harmonic and unscaled. The slab is fixed but for atoms bonded to the adsorbate (unless 6.5 or more times as heavy as their partner), so some modes are partly the slab's. The zero-point change is with all of it fixed. The adsorbed list has only modes with over 12% of their kinetic energy on the adsorbate, so it may lack the Hf–O stretching against the surface, in which mostly the slab's lighter atom moves. Modes against the surface are rough, and those under 100 cm⁻¹ aren't listed.", "free_per_cm": [277, 275, 275, 234], "adsorbed_per_cm": [262, 260, 257, 256, 223], "change_of_zero_point_energy_on_adsorption_eV": 0.01}, "structure": {"about": "In Å, from the slab's nearest atom, with z along the outward normal.", "cell_ang": [[11.036, 0.0, 0.0], [0.0, 11.71, 0.0], [0.0, 0.0, 27.0]], "adsorbate": ["Hf 0.00 -0.52 2.30", "Br 0.00 -0.99 4.71", "Br 2.06 -1.73 1.65", "Br -2.06 -1.73 1.65", "Br 0.00 1.96 2.37"], "nearest_atoms_of_the_slab": ["O 0.00 0.00 0.00", "O -3.80 0.22 -0.04", "O 3.80 0.22 -0.04", "O 3.73 -3.87 -0.05", "O -3.73 -3.87 -0.05", "O 0.00 4.11 -0.04", "O 0.00 -3.87 -0.05", "O 3.68 -1.89 -1.86", "O -3.68 -1.89 -1.86", "Mo 0.00 0.24 -1.69"]}}, "orbital_levels_from_the_vacuum_eV": {"about": "A thin slab's edges differ from a thick crystal's, and may be those of either face. An empty level within 1.2 eV of the vacuum is left out.", "r²SCAN+rVV10": {"clean_slab_over_the_whole_zone": {"highest_filled": -8.9, "lowest_empty": -6.58}, "free_adsorbate": {"highest_filled": -7.93, "lowest_empty": -2.91}, "clean_slab_on_the_mesh": {"highest_filled": -9.01, "lowest_empty": -6.4}, "with_the_adsorbate_on_the_mesh": {"highest_filled": -7.76, "lowest_empty": -6.84, "shares_of_those_on_the_adsorbate": [0.96, 0.0]}}, "HSE06": {"clean_slab_over_the_whole_zone": {"highest_filled": -9.62, "lowest_empty": -6.35}, "free_adsorbate": {"highest_filled": -8.45, "lowest_empty": -2.64}, "clean_slab_on_the_mesh": {"highest_filled": -9.74, "lowest_empty": -6.15}, "with_the_adsorbate_on_the_mesh": {"highest_filled": -8.25, "lowest_empty": -6.67, "shares_of_those_on_the_adsorbate": [0.97, 0.0]}}}, "runs_below": "They are those on the slab with its adsorbate, and any that ran out of memory. The references' had like inputs, and are left out with their warnings. The first steps were stopped after six on purpose, which the DFT code can call a failure.", "run_times": ["relaxations with a learned potential, and not DFT (77 atoms): 19 s on one shared H100.", "search for poses with the learned potential PET-MAD-S 1.6.0 and D3 (77 atoms): 745 s on 16 vCPUs (Intel Xeon).", "r²SCAN+rVV10 first steps from several poses in the DFT code, 3 runs (77 atoms): 230 to 468 s each on 8 vCPUs (AMD EPYC).", "r²SCAN+rVV10 relaxation, 2 runs (77 atoms): 116 to 260 s each on 8 vCPUs (Intel Xeon).", "r²SCAN+rVV10 forces at displaced structures, for vibrations, in the DFT code (77 atoms): 1,691 s on 8 vCPUs (AMD EPYC).", "r²SCAN+rVV10 single point, 2 runs (77 atoms): 821 to 1,765 s each on 8 vCPUs (AMD EPYC, Intel Xeon).", "rev-vdW-DF2 and RPBE single points (77 atoms): 288 s on 8 vCPUs (Intel Xeon).", "run in the DFT code that needed more memory, 2 runs: 1,186 to 2,247 s each on 8 vCPUs (AMD EPYC, Intel Xeon).", "HSE06 single point (77 atoms): 799 s on 16 vCPUs (Intel Xeon).", "ωB97M-V single point (77 atoms): 2,089 s on 16 vCPUs (AMD EPYC)."]}